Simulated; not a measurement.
{"formula": "MoRu3", "space_group": "P-6m2", "property": "barrier to an atom's migration", "of": {"atom": "Ru", "mechanism": "vacancy", "path": "the easiest"}, "method": {"name": "r²SCAN in a supercell, on paths from nudged elastic bands in the learned potential PET-MAD", "program": "The DFT code, with UPET 0.3.1 and ASE 3.30 for the paths"}, "notes": ["The barrier is the least energy, above the lowest form of one isolated vacancy, at which the hops that were found join into an endless path. The energy to make the vacancy, its binding to other defects, and zero-point motion are left out.", "The supercell has 48 atoms and repeats every 8.7 Å, with the crystal's lattice held. The vacancy is neutral, since the crystal is a metal.", "The potential's own values and the size corrections come from structures that the learned potential PET-MAD relaxed and DFT didn't. The potential was trained on r²SCAN.", "Only hops between Ru's own sites were tried, though in an alloy a path through another element's may be lower.", "Each energy has its own size correction, for the strain between the defect and its periodic copies, which the potential finds in a cell of 288 atoms.", "The limiting hop is that of DFT's path, and needn't be the one that sets the potential's own barrier.", "An element's sites are numbered in the order in which the structure lists them.", "Fixed settings of the search for hops, unless a run says otherwise: BFGS relaxes the defect's forms to 0.015 eV/Å or for 150 steps, whichever comes first. A band starts with 5 to 9 images between its ends, and has springs of 1 eV/Å² and the improved tangent. FIRE moves it to 0.3 eV/Å or for 25 steps, and then, with its top image climbing and looser limits for the others, to 0.04 eV/Å or for 80 steps. A band that passes a resting place is split there. A top image that hasn't settled is then moved on its own, by BFGS. A hop is given up if its ends relax to other places, if over 0.12 eV/Å is left on its top image, or if an atom jumps over 2.2 Å between images. In a larger cell BFGS relaxes each form and saddle to 0.01 eV/Å or for 110 steps, with a saddle kept from moving along its band. Any band still running 120 minutes into the search is stopped, and so is any relaxation at 180 minutes.", "Fixed settings of DFT's correction of a hop: it takes up to 10 quasi-Newton steps, which start from the potential's force constants and move no atom over 0.2 Å. They end once the next is predicted to change the energy by under 0.02 eV, or 0.06 after the last that is allowed, and that change is added. A saddle whose first forces reach 0.15 eV/Å (rms) is also tested by a step off it, if any step is left."], "caution": "Some of these results are doubtful; see the notes after them.", "structure": {"cell": {"a": 2.729, "c": 8.698}, "sites": [["Mo", "1a", 0, 0, 0], ["Ru", "1b", 0, 0, 0.5], ["Ru", "2h", "1/3", "2/3", 0.2559]], "relaxed_in": "r²SCAN", "starting_structure": "an ordered model of a disordered alloy, made by putting other elements into a structure from the Materials Project or the Crystallography Open Database and relaxing it with the learned potential PET-OMat"}, "values": {"barrier_eV": 1.82, "path_crosses_the_crystal": "in the ab plane", "hops_calculated_in_DFT": [{"between": "Ru1 and Ru2", "length_Å": 2.64, "saddle_above_the_lowest_form_eV": 1.82}, {"between": "Ru1 and Ru1", "length_Å": 2.73, "direction": "along a", "saddle_above_the_lowest_form_eV": 1.89}, {"between": "Ru2 and Ru2", "length_Å": 2.73, "direction": "along a", "saddle_above_the_lowest_form_eV": 1.92}], "energy_above_the_lowest_form_eV": {"Ru1": 0.0, "Ru2": 0.12}, "neighbours_of_the_moving_atom": {"at_the_limiting_saddle": "4 Ru at 2.46 to 2.51 Å, 5 more Ru at 2.97 to 3.12 Å and 1 Mo at 3.13 Å", "nearest_other_atom_there": "Ru at 3.60 Å", "nearest_Ru_there_had_they_not_moved": "2.32 to 2.36 Å", "nearest_Ru_when_it_is_on_its_lattice_site": "9 at 2.64 to 2.73 Å"}, "size_correction_in_the_barrier_eV": 0.02, "by_the_learned_potential_alone": {"barrier_eV": 1.6, "energies_along_the_limiting_hop_without_size_correction_eV": [0.0, 0.38, 1.27, 1.76, 1.25, 0.45, 0.07], "limiting_hop_bows_by_Å": 0.0}}, "ground_state": {"method": "r²SCAN", "program": "dft", "energy_above_hull_meV_per_atom": 108, "magnetic_order": "none"}, "notes_on_the_results": {"notes": ["As the potential relaxes it, without DFT, the vacancy is lowest at Ru1. It is 0.06 eV higher at Ru2.", "On the potential's vacancy and saddle, r²SCAN found forces of 0.22 eV/Å (rms). Relaxing them in r²SCAN moved atoms by up to 0.09 Å. That took 2 steps for the vacancy and 2 steps for the saddle.", "No barrier is given for all three directions, since the search in the learned potential found no path in all three directions among the hops of up to 6.2 Å that it screened. It dropped 4 of those, for lying over about 5 eV halfway or for sliding to another resting place. Longer hops weren't tried.", "In the supercell the potential has 1.57 eV for the saddle that limits its own easiest path, and on the same structures, with no atom moved, a second potential, PET-OMat, has 2.10 eV.", "The search follows a limited number of forms and hops, and can miss a lower path. Of 7 candidate hops, 3 were followed to a saddle.", "The remaining notes are on the crystal's structure and ground state.", "The crystal lies 108 meV per atom above another structure of this formula, one from the Materials Project in space group P6_3/mmc."]}, "run_times": {"this_property": ["The learned potential PET-MAD, relaxations and nudged elastic bands for a vacancy's hops (47 atoms, at least 3 paths, minima and saddles relaxed again with 287 atoms): 15 min on 16 vCPUs (AMD EPYC).", "The learned potential PET-MAD, finite-difference Hessian to precondition DFT's steps, 5 runs (47 atoms): 31 to 47 s each on 4 vCPUs, summing to 3.2 min.", "r²SCAN single point, 16 runs (47 atoms, 5×5×5 k-mesh): 36 s to 2.7 min each on 16 vCPUs (AMD EPYC), summing to 24 min.", "Together these used 11 vCPU-hours."]}}